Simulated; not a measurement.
{"step": "Al(CH3)3* → Al(CH3)2* + CH3*", "covered_by": "I*, 9 in the cell, or 6.4 a nm²", "face": "Al₃Ti(110)", "about": "Part of a network of reactions for the thermal atomic layer deposition of Al3Ti on itself. The slab was cut from the crystal at rev-vdW-DF2's lattice (a = 3.833, c = 8.610 Å), and is 8.1 Å thick, with its lowest 57% of atoms held and Al outermost. In rev-vdW-DF2 it had the lowest surface energy of 23 endings of 9 low-index faces that aren't polar, each in its smallest cell, at chemical potentials midway between those of the film's equilibria with its two neighbouring solids. In rev-vdW-DF2's tests of this slab with Cl, CO and an adatom, a finer k-mesh than the energies' moved an energy of adsorption by up to 0.03 eV (1.9%), a wider cell (where the site was the same) by 0.007 eV (0.5%), and more held layers by 0.07 eV (4.5%), where the percentages are of those energies' mean size.", "method": "Plane-wave PAW DFT in our DFT code. rev-vdW-DF2 made the structures and vibrations, from starts that learned potentials proposed, and r²SCAN+rVV10, optB88-vdW and RPBE are single points on those structures. optB88-vdW is close kin to rev-vdW-DF2, so their agreement shows little. RPBE has no dispersion, so it binds large fragments too weakly, to the slab and to each other. A star marks what is adsorbed. Energies are electronic, with no zero-point energy unless they say so. PET-MAD ran with D3 dispersion. The slab is Al66Ti18, with its lowest 48 atoms held, in a cell of 1.40 nm² by 27.5 Å, with a dipole correction. Its k-mesh is 2×2 shifted for structures and 3×3 shifted for energies, which are extrapolated from a Gaussian smearing of 0.2 eV. Each energy had a search for lower electronic states. rev-vdW-DF2's also tested for a magnet, and the other methods have spin only where it found one. In a bond or a structure the slab's atoms are marked (s) and the layer's (l), and z is from the slab's highest atom under the layer alone. Atoms count as bonded within 1.22 times the sum of their covalent radii plus 0.1 Å, and hollows of different stacking aren't told apart. Wavenumbers are with the slab held still, so by the reduced mass the stretch of a bond to one of its atoms is too low, by up to about half where that atom is much the lighter. The layer is held still too, so the stretch of a heavy atom's bond to one of its light atoms can be several times too low. The layer's copies are spectators, and whatever the equation names is added to them. Every structure has that same count, which stay whole on the slab but are arranged anew, and its energy is taken against the layer alone, as its own search arranged it, which needn't be the lowest way. What is added can squeeze the spectators into the rest of a small cell, which can cost more than on a wide face at this coverage. Only a metal atom that is added, bare or in a complex, may bond to spectators, and not if one of its ligands is their like. Any other bond to one counts as another species, and so as another step. Whether such a layer would form, or last at a process's temperature, isn't tested here. Each reactant and product is at its lowest found, in a cell of its own with the whole layer. But Al(CH3)3* was sought by landing the free molecule, so a lower form may lie behind a barrier. A path may pass through such a form, and the values still count from the given one.", "the_layer_alone_in_rev-vdW-DF2": {"copies_by_their_bonds": {"I to 1 Al": 3, "I to 1 Al and 1 Ti": 2, "I to 2 Al and 1 Ti": 2, "I to 2 Al": 2}}, "search": "The learned potential PET-MAD began 18 scans and 40 guesses with the bonds half made, tried tops in 112 further arrangements of the spectators, and refined the lowest. DFT tried 2 of its lowest paths, and a lower one may exist. Moves between sites, of the spectators too, are taken to be faster than the step.", "known_errors": ["Against 15 barriers of small molecules on Ru, Rh, Ir and NiAl, derived from measurements (three are those of functionals that match molecular beams, one of them RPBE), the mean absolute error was 0.41 eV (46% of the mean size) in rev-vdW-DF2, 0.50 (55%) in r²SCAN+rVV10, 0.35 (39%) in optB88-vdW and 0.16 (18%) in RPBE. On average rev-vdW-DF2 put the 7 from the gas 0.56 eV (77%) too low, the 5 splittings on the surface 0.29 eV (31%) too low and the 3 recombinations 0.28 eV (22%) too high. In rev-vdW-DF2, 29 differences between them of over 0.2 eV (0.87 on average) were 58% off, and 86% had the right sign. So rev-vdW-DF2 missed our pass mark (0.2 eV and 25%, with differences under 50% off and 85% right in sign). RPBE met it. Trends between faces are barely tested. No measured case had a halogen, a precursor or a large ligand, or was on Mo or a silicide.", "In all 26 whole reactions that were checked against tabulated enthalpies (of metal halides, carbonyls and RuO₄), all four methods put the way from the gaseous precursor to the film too far uphill, by a mean 1.6 to 1.9 eV a molecule (47% to 57% of the mean size). Their spread doesn't show this error, and how it's shared among the steps is unknown.", "That check is of clean faces. Among spectators only two values were checked, water's binding among O on Ru and CO's barrier to burning among O on Rh (with 0.44 of a layer, against the measured 0.5), and the mean absolute error was 0.18 eV (20% of the mean size) in rev-vdW-DF2, 0.33 (37%) in r²SCAN+rVV10, 0.18 (21%) in optB88-vdW and 0.27 (30%) in RPBE. These are too few for a pass.", "A lower arrangement may exist. A fragment that is no step's reactant has seldom had such a start.", "Of 161 random states and tops on covered faces, a search twice as long from another seed found one lower by over 0.1 eV for 29 (18%), by 1.12 eV at most, and only a higher one for 25. It found one for 1 of the 2 that had none.", "In 14 random cases with no spin in the narrower cells, VASP's r²SCAN+rVV10 gave the saddles' heights over their two ends within 0.008 eV of this program's on average (1.0% of their mean size), and 0.04 eV at worst."], "outcome": "The top is a saddle that was converged on DFT's forces, with a negative curvature along its mode. DFT relaxations from its two sides gave the structures before and after it. Those could stop at 0.05 eV/Å, so either may be a shelf and no true minimum.", "top_above_the_reactants_eV": {"covered": {"rev-vdW-DF2": 0.96, "r²SCAN+rVV10": 1.1, "optB88-vdW": 1.03, "RPBE": 1.4, "range": "0.44 eV, 39% of their mean size (0.14 eV without RPBE)"}}, "top_above_the_free_molecule_eV": {"covered": {"rev-vdW-DF2": 0.45, "r²SCAN+rVV10": 0.53, "optB88-vdW": 0.4, "RPBE": 1.53, "range": "1.13 eV, 155% of their mean size (0.13 eV without RPBE)", "signs": "agree"}}, "top_above_the_products_eV": {"covered": {"rev-vdW-DF2": 0.85, "r²SCAN+rVV10": 0.95, "optB88-vdW": 0.89, "RPBE": 0.95, "range": "0.10 eV, 11% of their mean size (0.10 eV without RPBE)"}}, "reaction_energy_eV": {"covered": {"rev-vdW-DF2": 0.11, "r²SCAN+rVV10": 0.16, "optB88-vdW": 0.14, "RPBE": 0.44, "range": "0.33 eV, 155% of their mean size (0.05 eV without RPBE)", "signs": "agree"}}, "rates": {"about": "By transition-state theory, at kT/h over the highest in free energy of the top and the two sides, with no tunnelling, diffusion or count of equivalent paths. Where two fragments meet, a constant is per site, and is to be multiplied by both coverages. The adsorbate's atoms vibrate harmonically on a rigid slab, with imaginary modes and those under 50 cm⁻¹ raised to that, which understates the entropy of what is loosely bound. They leave out the layer's own vibrations and the entropy of its arrangements.", "°C": [200, 300, 400], "forward": {"rev-vdW-DF2_zero_point_change_to_the_top_eV": 0.03, "rev-vdW-DF2_prefactor_over_the_top_at_300_°C_per_s": "1.1e+11", "log10_rate_constant_per_s": {"rev-vdW-DF2": [0.5, 2.3, 3.6], "r²SCAN+rVV10": [-1.0, 1.1, 2.5], "optB88-vdW": [-0.3, 1.7, 3.0], "RPBE": [-4.1, -1.5, 0.3], "range": [4.6, 3.8, 3.3], "range_without_RPBE": [1.5, 1.2, 1.1]}}, "backward": {"rev-vdW-DF2_zero_point_change_to_the_top_eV": -0.01, "rev-vdW-DF2_prefactor_over_the_top_at_300_°C_per_s": "1.8e+12", "log10_rate_constant_per_s": {"rev-vdW-DF2": [3.3, 4.8, 5.9], "r²SCAN+rVV10": [2.2, 4.0, 5.2], "optB88-vdW": [2.8, 4.5, 5.6], "RPBE": [2.2, 3.9, 5.2], "range": [1.1, 0.9, 0.7], "range_without_RPBE": [1.1, 0.8, 0.7]}}, "from_the_gas": {"about": "Of an ideal gas that is trapped at every collision, and then either leaves or takes this step, on 15 sites a nm². It assumes a free way to where the path begins, which may be a ready hole in the layer, so the real chance may be orders of magnitude lower.", "collisions_per_site_and_s_at_10_Pa": [9500.0, 8600.0, 8000.0], "log10_chance_per_collision_if_the_way_in_is_free": {"rev-vdW-DF2": [-11.5, -10.4, -9.6], "r²SCAN+rVV10": [-12.3, -11.1, -10.2], "optB88-vdW": [-10.9, -10.0, -9.3], "RPBE": [-22.9, -19.8, -17.7], "range": [12.0, 9.8, 8.4], "range_without_RPBE": [1.4, 1.1, 0.9]}}}, "in_rev-vdW-DF2": {"apart": {"Al(CH3)3*": "it lies clear of the slab; Al to a spectator's I", "Al(CH3)2*": "it lies clear of the slab; Al to a spectator's I (×2)", "CH3*": "C to 1 Al"}, "along_the_path": {"before": {"eV_against_the_top_on_the_structures_mesh": -0.32, "parting_Al1–C2_Å": 2.25, "bonded": "C to 1 Al; Al to a spectator's I"}, "top": {"eV_against_the_top_on_the_structures_mesh": 0.0, "parting_Al1–C2_Å": 2.92, "bonded": "C to 1 Al; Al to a spectator's I"}, "after": {"eV_against_the_top_on_the_structures_mesh": -0.38, "parting_Al1–C2_Å": 3.9, "bonded": "C to 1 Al; Al to a spectator's I (×2)"}}, "at_the_top": {"bonds_to_the_slab_Å": {"C2–Al(s)": [2.03]}, "own_bonds_Å": {"Al1–C6": 1.96, "Al1–C10": 1.96}, "bader_charge_e": 0.01, "bader_charges_e": {"Al1": 2.15, "C2": -0.68, "C6": -0.72, "C10": -0.72}, "work_function_eV": {"the_layer_alone": 5.03, "with_it": 4.69}, "wavenumbers_cm-1": "55i 64 90 98 110 124 145 161 167 181 223 260 454 561 598 609 667 676 692 726 743 1065 1173 1183 1344 1380 1390 1396 1399 1406 2879 2922 2931 2995 2998 3002 3022 3031 3047", "to_the_nearest_spectators_Å": ["Al1–I(l) 2.66", "H3–I(l) 3.03", "H4–I(l) 3.15"], "structure_Å": "Al1 0.00 0.00 4.26; C2 0.88 -1.57 1.96; H3 1.89 -1.21 2.20; H4 0.63 -2.43 2.60; H5 0.15 -0.75 2.07; C6 1.61 -0.81 5.01; H7 1.75 -0.44 6.04; H8 2.52 -0.58 4.44; H9 1.52 -1.91 5.07; C10 -1.59 0.34 5.34; H11 -2.38 0.89 4.81; H12 -2.02 -0.59 5.75; H13 -1.27 0.96 6.20; Al(s) 0.62 -2.06 0.01; I(l) 0.48 2.19 2.83; I(l) 4.49 -2.76 2.17; I(l) -0.01 -5.51 2.43"}}, "notes": ["On the clean face's lowest proposed path DFT found no saddle, as it only falls towards the products, so there is no top to compare.", "Al(CH3)3* is bound differently on the clean face (Al to 2 Al and 1 Ti; C to 1 Al (×2)), so the two faces' values are of unlike states.", "In RPBE the reactant lies above the free molecule at this structure, so barriers and rates from that state mean little there."], "doubts": ["Some of these results are doubtful; see the notes after them."], "notes_on_the_results": {"doubts": ["In rev-vdW-DF2 3 of 5 starts of Al(CH3)3* on the clean face didn't stay as they were. The lowest of those became Al(CH3)* + 2 CH3*, 0.27 eV below the given state, which may be short-lived.", "In rev-vdW-DF2 2 of 5 starts of Al(CH3)2* didn't stay as they were. The lowest of those moved an atom of the surface by 1.9 Å, 0.57 eV above the given state.", "In rev-vdW-DF2 4 of 5 starts of CH3* didn't stay as they were. The lowest of those moved an atom of the surface by 2.0 Å, 0.61 eV below the given state, which may be short-lived."]}, "run_times": ["a search for a fragment's layers with the learned potential PET-MAD (102 atoms): 2,331 s on 16 vCPUs (AMD EPYC).", "anneals by molecular dynamics, and relaxations with a learned potential, and not DFT (93 atoms): 126 s on one shared H100.", "relaxations with a learned potential, and not DFT (93 atoms): 3 s on one shared H100.", "rev-vdW-DF2 relaxation of a slab in our DFT code, 5 runs (93 atoms): 80 to 164 s each on 16 vCPUs (AMD EPYC, Intel Xeon).", "rev-vdW-DF2 single point on a slab in our DFT code, with a search for lower electronic states, 4 runs (93 to 106 atoms): 29 to 802 s each on 16 vCPUs (AMD EPYC, Intel Xeon).", "a search for a fragment's poses with the learned potential PET-MAD (97 atoms): 842 s on 16 vCPUs (AMD EPYC).", "a search for a step's saddles with the learned potential PET-MAD, 2 runs (97 to 106 atoms): 776 to 2,470 s each on 16 vCPUs (AMD EPYC, Intel Xeon).", "a search for a fragment's poses among spectators with the learned potential PET-MAD (106 atoms): 1,187 s on 16 vCPUs (Intel Xeon).", "rev-vdW-DF2 search for a saddle and its ends in our DFT code, with the learned potential PET-MAD choosing the steps, 2 runs (106 atoms): 596 to 1,622 s each on 16 vCPUs (AMD EPYC, Intel Xeon).", "r²SCAN+rVV10 single point on a slab in our DFT code, with a search for lower electronic states, 2 runs (93 to 106 atoms): 222 to 347 s each on 16 vCPUs (AMD EPYC, Intel Xeon).", "optB88-vdW single point on a slab in our DFT code, with a search for lower electronic states, 2 runs (93 to 106 atoms): 70 to 101 s each on 16 vCPUs (AMD EPYC, Intel Xeon).", "RPBE single point on a slab in our DFT code, with a search for lower electronic states, 2 runs (93 to 106 atoms): 44 to 107 s each on 16 vCPUs (AMD EPYC, Intel Xeon).", "rev-vdW-DF2 relaxation of a held top in our DFT code, with the learned potential PET-MAD choosing the steps (106 atoms): 100 s on 16 vCPUs (AMD EPYC).", "rev-vdW-DF2 force constants of an adsorbate by finite differences in our DFT code, 3 runs (106 atoms): 521 to 1,037 s each on 16 vCPUs (Intel Xeon)."]}